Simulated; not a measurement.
{"formula": "ScPd12In3", "space_group": "P4/mmm", "property": "electric field gradients and quadrupole couplings", "method": {"name": "r²SCAN", "program": "dft", "known_error": "In our tests on 74 crystals, 83 quadrupole couplings of various elements lay typically 10% from the measured ones, and within 25% four times in five, though small ones can be far off."}, "notes": ["Spin–orbit coupling is left out, which can move the gradients at and beside In. In our tests it moved some heavy elements' by next to nothing, and Bi's in Bi₂Se₃ by over half."], "caution": "Some of these results are doubtful; see the notes after them.", "structure": {"cell": {"a": 3.99, "c": 15.996}, "sites": [["Sc", "1a", 0, 0, 0], ["Pd", "1c", 0.5, 0.5, 0], ["Pd", "1d", 0.5, 0.5, 0.5], ["Pd", "2h", 0.5, 0.5, 0.2479], ["Pd", "4i", 0, 0.5, 0.1233], ["Pd", "4i", 0, 0.5, 0.3744], ["In", "1b", 0, 0, 0.5], ["In", "2g", 0, 0, 0.2501]], "relaxed_in": "r²SCAN", "starting_structure": "a calculated one from the Alexandria database"}, "values": {"sites": null}, "ground_state": {"method": "r²SCAN", "program": "dft", "energy_above_hull_meV_per_atom": 17, "magnetic_order": "none"}, "notes_on_the_results": {"notes": ["The gradients are for atoms at rest. Vzz is the tensor's principal value of largest size, in 10²¹ V/m², and η its asymmetry. C_Q is the size of eQVzz/h, for ¹¹⁵In, which has spin 9/2 and Q = +772 mb (Stone, IAEA, INDC(NDS)-0833, 2021). A site's number counts its element's sites in the structure's order. None is given as a value, since a gradient at In didn't settle.", "The gradient at In1 didn't settle, since its Vzz of about +0.06 changes by 0.09 on a coarser mesh of k-points.", "At In2, Vzz = +0.171 along c and η = 0, so ¹¹⁵In has C_Q = 3.19 MHz and its highest NQR line at 0.532 MHz. A coarser mesh of k-points changes it by 10%.", "By Löwdin's projections, In2's p orbital along the axis of Vzz holds 0.68 electrons, and the two across it 0.67 each on average. These counts move charge from anions to cations, so they compare only between sites with like neighbours, and to about 0.03 electron. In our tests an imbalance of under 0.2 electron followed the gradient poorly.", "Vzz at other sites: Sc +0.03, Pd1 −9.17, Pd2 −4.54, Pd3 −4.33, Pd4 −6.20, Pd5 −3.80.", "At another element's site that isn't called unsure, a coarser mesh of k-points may change the gradient by up to a quarter, or by 0.04 × 10²¹ V/m² where it is small."]}, "run_times": {"this_property": ["r²SCAN single point with electric field gradients (16 atoms, 726 k-points): 23 s on 16 vCPUs (Intel Xeon).", "r²SCAN single point with electric field gradients (16 atoms, 324 k-points): 45 s on 4 vCPUs (Intel Xeon).", "r²SCAN single point (16 atoms, 864 k-points): 53 s on 16 vCPUs (Intel Xeon).", "Together these used 23 vCPU-minutes."]}}